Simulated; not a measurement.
{"material": "amorphous Ga₂₃Se₇₀Te₇", "family": "selector and phase-change alloys", "design": {"base": "Se", "second": "Ga", "second_percent": 23, "third": "Te", "third_percent": 7, "fourth": null, "fourth_percent": 0}, "nominal_atomic_percent": {"Ga": 23.0, "Se": 70.0, "Te": 7.0}, "method": "One cell of this glass. A learned potential (a NEP) made a melt of about 100 atoms at 1400 K. The DFT code then cooled it on r²SCAN+rVV10's own forces, from 1200 to 300 K at 14 K/ps under 0.3 GPa, at Γ, with large-core PAW datasets, a cutoff of 300 eV, a smearing of 0.15 eV, steps of 10 fs and a loose convergence of the electrons. It then relaxed the atoms and the volume at 0 K, with its usual datasets. One cell's values scatter about the glass's. The load was chosen to bring six trial glasses near their measured densities when a learned potential cooled them. So fast a quench leaves more disorder than a real glass has, and the composition may really crystallise or unmix. The DFT code calculated the cells in r²SCAN+rVV10 at Γ, without spin. A cell counts as relaxed if no force is over 0.15 eV/Å. A learned potential proposes how the ions follow a strain or a field, and directions in which it slides are pinned. That can leave one cell's modulus a fifth too high. The moduli are Voigt's averages, an upper bound. Neighbours are counted within 0.4 Å of the sum of their covalent radii but not across four-membered rings, and their means are over the atoms. The mean bond length averages each kind of bond's median. The formation energy is from the elements' crystals, in the same build and at the same cutoff but on their own k-meshes, with no correction. The electrons' responses are plain r²SCAN's. ε∞ and the Born charges are by perturbation theory, on a shifted 2×2×2 mesh. The spectrum is the DFT code's, of independent electrons on a 2×2×2 mesh, with the empty bands raised by HSE06's shift. Tauc's line is fitted where α is 100,000 to 400,000 per cm. The index is at 1550 nm, from that spectrum alone. The index leaves out the defects' absorption, below the Tauc gap or under 0.25 eV in r²SCAN. From that cut up to the foot of the range of Tauc's fit, or to 0.2 eV above the cut if that is higher, ε₂ is capped by a curve of Tauc's form, (1 − cut/E)², which is scaled to meet the spectrum there, so that ε₂ falls to zero with no step. That shape is a choice. The cut, and the share of ε₂ that the cap keeps, are the whole glass's. A nearly gapless cell's index can be a fifth from the others'.", "check_against_measurements": "None of these values has been checked against measurements.", "atoms_in_the_cell": {"Ga": 24, "Se": 72, "Te": 7}, "density_g_per_cm3": 4.594, "youngs_modulus_gpa": null, "mean_coordination": 2.699, "mean_bond_length_angstrom": 2.431, "formation_energy_ev_per_atom": -0.296, "refractive_index": 2.732, "tauc_gap_ev": 1.356, "bulk_modulus_gpa": null, "shear_modulus_gpa": null, "hse06_gap_between_levels_at_gamma_ev": 0.548, "failures": ["It gave no response to a field. Its gap in r²SCAN is under 0.25 eV, at Γ or on a 2×2×2 mesh, which is too narrow for a response to a field."], "structure_relaxed_by_dft": {"cubic_cell_side_angstrom": 14.395, "positions_angstrom": {"Ga": [[10.653, 11.392, 2.352], [9.211, 13.919, 0.307], [6.037, 12.668, 12.941], [12.369, 1.075, 1.642], [8.182, 2.312, 9.895], [12.665, 8.071, 6.538], [7.228, 0.949, 6.664], [12.811, 12.307, 13.976], [5.753, 9.049, 7.028], [6.961, 9.449, 10.676], [13.77, 0.72, 10.499], [0.899, 1.85, 2.174], [2.238, 5.897, 10.575], [1.014, 6.624, 4.701], [13.776, 8.499, 9.904], [2.087, 9.603, 11.825], [3.42, 8.834, 9.117], [12.697, 4.823, 2.705], [5.183, 2.504, 8.967], [9.395, 12.938, 5.219], [13.184, 5.078, 6.585], [7.064, 3.294, 12.525], [10.874, 0.392, 8.102], [6.056, 1.244, 0.908]], "Se": [[3.05, 10.753, 2.343], [5.008, 13.349, 0.678], [3.583, 3.55, 1.278], [3.658, 7.754, 11.307], [10.483, 3.955, 3.272], [7.239, 4.897, 14.356], [9.858, 7.608, 10.236], [5.316, 10.343, 9.178], [8.362, 1.443, 1.34], [14.292, 4.432, 4.46], [7.008, 5.379, 4.395], [10.396, 12.651, 7.363], [5.445, 1.618, 13.011], [8.58, 11.848, 1.25], [10.593, 6.459, 0.049], [2.745, 2.691, 9.174], [12.581, 1.652, 6.65], [8.541, 8.301, 2.204], [7.726, 0.092, 4.565], [9.211, 2.178, 7.753], [4.222, 12.924, 11.417], [12.334, 10.49, 1.003], [12.059, 9.261, 8.503], [2.526, 1.595, 0.433], [5.178, 11.699, 2.454], [3.235, 0.137, 3.939], [7.725, 7.335, 11.385], [14.263, 6.15, 10.268], [14.033, 12.85, 7.986], [14.255, 13.976, 2.201], [14.263, 2.539, 11.894], [12.412, 11.554, 11.676], [2.034, 12.618, 4.8], [7.051, 5.753, 6.805], [6.747, 13.531, 8.141], [6.324, 0.529, 9.957], [14.345, 14.391, 6.278], [2.427, 6.699, 1.664], [11.503, 0.324, 10.414], [9.21, 2.311, 12.018], [10.717, 5.484, 10.667], [5.101, 2.475, 2.709], [6.548, 4.143, 10.215], [1.298, 10.013, 9.576], [0.425, 6.896, 7.006], [12.829, 9.201, 12.156], [7.854, 7.922, 6.994], [13.32, 3.295, 8.195], [10.892, 1.563, 3.451], [12.597, 7.105, 1.93], [2.989, 11.535, 12.893], [14.348, 8.336, 3.269], [5.56, 2.648, 6.658], [11.495, 0.036, 14.034], [3.241, 5.011, 8.563], [1.074, 13.762, 9.662], [11.206, 6.228, 6.065], [9.992, 9.434, 3.847], [3.242, 6.454, 3.861], [5.458, 10.991, 5.605], [8.385, 10.693, 5.045], [11.363, 13.094, 3.833], [0.615, 13.225, 0.065], [13.544, 3.194, 1.048], [8.355, 13.511, 12.39], [13.265, 9.7, 4.859], [6.579, 10.263, 13.067], [3.787, 7.616, 7.16], [2.955, 4.643, 12.513], [8.919, 10.734, 10.085], [1.831, 1.992, 4.349], [0.497, 8.991, 13.485]], "Te": [[2.417, 2.273, 11.928], [3.446, 12.059, 6.82], [12.374, 5.825, 12.597], [9.584, 4.125, 0.454], [3.38, 8.866, 0.593], [9.125, 10.979, 12.624], [6.444, 7.604, 3.4]]}}, "notes_on_the_results": {"why_null": "Values of youngs_modulus_gpa, bulk_modulus_gpa and shear_modulus_gpa that aren't known to be sound are left out."}, "run_times": ["melt and quench on a learned NEP in LAMMPS, and an anneal on PET-MAD-S 1.6, of which only 4 hot melts are used here, 6 runs (97 to 103 atoms): 830 to 1,284 s each on 4 vCPUs (AMD EPYC, Intel Xeon).", "r²SCAN+rVV10 dynamics in the DFT code, for one of a quench's four stages, 16 runs (97 to 103 atoms): 204 to 461 s each on one H100.", "r²SCAN+rVV10 relaxation, 4 runs (97 to 103 atoms): 100 to 253 s each on 8 vCPUs (AMD EPYC).", "r²SCAN optical spectrum and HSE06 levels in the DFT code, 4 runs (97 to 103 atoms): 163 to 380 s each on 16 vCPUs (Intel Xeon).", "r²SCAN+rVV10 elastic constants in the DFT code, with the ions' moves proposed by the learned potential PET-MAD-S 1.6, 4 runs (97 to 103 atoms): 163 to 445 s each on 16 vCPUs (AMD EPYC, Intel Xeon).", "r²SCAN response to a field in the DFT code, 2 runs (97 to 103 atoms): 19 to 27 s each on one H100.", "r²SCAN+rVV10 force constants in the DFT code, along moves proposed by the learned potential PET-MAD-S 1.6, 2 runs (97 to 103 atoms): 143 to 216 s each on 16 vCPUs (AMD EPYC, Intel Xeon)."]}